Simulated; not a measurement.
{"formula": "NH4(HBr)Br", "space_group": "Imm2", "property": "spin–orbit splittings at the band edges", "method": {"name": "r²SCAN with spin–orbit coupling", "program": "dft", "known_error": "In our tests on 11 semiconductors with no atom heavier than tellurium, r²SCAN's split-off energies were typically 5% under the measured ones (in Carrier and Wei, arXiv:cond-mat/0403409), while its gaps are usually too narrow, and its spin splittings have had only one test against measurement (Sakano et al., arXiv:1205.3005)."}, "notes": ["The bands, and so the gap, were made self-consistent with spin–orbit coupling, with no atom moved.", "Coordinates of k are in the reciprocal axes of the conventional cell.", "The remaining notes are on the crystal's structure and ground state.", "In a crystal of molecules, the gap in r²SCAN+rVV10 was typically 35 to 45% narrower than by G₀W₀ in our tests."], "structure": {"cell": {"a": 5.795, "b": 6.038, "c": 7.156}, "sites": [["N", "2a", 0, 0, 0], ["H", "2b", 0, 0.5, 0.0401], ["H", "4c", 0.1454, 0, 0.0832], ["H", "4d", 0, 0.1388, 0.9163], ["Br", "2b", 0, 0.5, 0.2513], ["Br", "2b", 0, 0.5, 0.7588]], "relaxed_in": "r²SCAN+rVV10", "starting_structure": "a calculated one from the Alexandria database"}, "values": {"r²SCAN_gap_without_the_coupling_eV": 5.13, "r²SCAN_gap_with_the_coupling_eV": 5.06, "valence_top_at": "near k = (0.5, 0.42, 0)", "conduction_bottom_at": "Γ", "valence_spin_splitting_meV": 20, "valence_spin_splitting_coefficient_α_eV_Å": 0.14, "conduction_spin_splitting_meV": 0, "conduction_spin_splitting_coefficient_α_eV_Å": "under 0.05"}, "ground_state": {"method": "r²SCAN+rVV10", "program": "dft", "energy_above_hull_meV_per_atom": 8, "magnetic_order": "none"}, "notes_on_the_results": {"notes": ["Without the coupling, neither edge is a threefold level that lies clear of the other bands, so no split-off energy is given.", "Spins at the valence edge: the band's two branches lie 20 meV apart. The edge lies 0.087 Å⁻¹ from the zone-boundary point k = (0.5, 0.5, 0), where time reversal makes them meet, and 5.4 meV higher than the band there. Near that point they part by 2αk, with a linear coefficient α of 0.14 eV Å along [1 2 0] and next to nothing across it. The spins keep mostly to one axis, roughly along [3 −2 0]. Their component along it makes up 99% of their squared length, with each direction of k weighted by its splitting squared. The points that are equivalent to it, or nearly, have other axes, and over them all the share is 61%. Rashba's pattern makes up 34% of the spins' squared length, with the same weights.", "Spins at the conduction edge: the band's two branches lie within 1 meV of each other. Near Γ they have no splitting that is linear in k, or one with a coefficient under 0.05 eV Å. The fit gives about 0.026, which is too small to be resolved here."]}, "run_times": {"this_property": ["r²SCAN single point, 2 runs (8 atoms): 5 s (4×4×4 k-mesh) and 8 s (288 k-points) on 4 vCPUs (Intel Xeon).", "r²SCAN single point with band energies, 2 runs (8 atoms, 4×4×4 k-mesh): 7 s (bands at 17 k-points) and 13 s (bands at 96 k-points) on 4 vCPUs (Intel Xeon).", "r²SCAN+SOC single point with band energies (8 atoms, 4×4×4 k-mesh, with a search for the band edges over many further k-points): 9 s on 16 vCPUs (Intel Xeon).", "Together these used 4.6 vCPU-minutes."]}}